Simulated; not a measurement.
{"subject": "A step of wet etching: the Si–H bond of Si(GeH₃)(SiH₃)₂–H, attacked in water by HF, with 3 further water molecules", "context": "The cluster is a free molecule that stands for one site of SiGe, with no lattice to hold it. The etchant is met in dilute HF. Clusters and etchants are crossed systematically, so this needn't be a workable etch, and one step's rate isn't a film's etch rate.", "cluster_smiles": "[SiH3][Si:1]([SiH3])([GeH3])[H:2]", "etchant_smiles": "[FH:3]", "numbered_atoms": "1 is the centre, 2 leaves it, and 3 or an atom like it attacks. Protons on N, O, S and halogens are free to move, so the names are of the starting forms.", "total_charge": 0, "method": {"search": "A learned potential (OrbMol-v2), with a correction for the solvent that we fitted to DFT, searched at random for the complexes, intermediates and saddles, with protons passing directly or by way of the other molecules. It kept only paths on which the named etchant breaks the named bond, though a water may bind the centre too, and which leave the cluster's other bonds whole. So an attack by another of the molecules, on another bond or on a capping group may be faster. Most of that search ran on a quicker network that we taught to copy the potential, which then refined the lowest. All structures are closed shells, so no path by way of radicals, or of the solid's own electrons and holes, was searched.", "structures_and_vibrations": "B3LYP-D4 in PySCF, in a C-PCM continuum of water with SMD's radii (but at least 2 Å for metals), then converged the lowest candidates, followed each saddle downhill to both its ends by relaxations in short steps, and gave the vibrations, by differences of its forces. Its basis is def2-SVP on H to F, and def2-TZVP on heavier atoms without the main groups' f functions, with diffuse functions on N, chalcogens and halogens. Every structure, vibration and energy here is from DFT or beyond. ", "energies": "Final energies are single points by PySCF, in the def2-TZVPD basis with density fitting, in SMD's continuum of water at 25 °C, with SMD18's radii for Br and I and at least 2 Å for each metal. Elements past Kr have def2's scalar-relativistic core potentials, and there is no other relativity, no spin–orbit coupling and no counterpoise correction. The second continuum is C-PCM, with 1.2 times the van der Waals radii (1.32 Å for H, and at least 2.4 Å for metals) and no surface tensions. The values in a vacuum are on the same structures. There most ions with two or more negative charges don't bind their last electrons, which only the basis holds in. CCSD(T) is a composite estimate of its basis limit in a vacuum, with ωB97M-V's solvation energy added: Hartree–Fock in quadruple zeta, MP2's correlation extrapolated from triple and quadruple zeta (both by PySCF), and Psi4's DLPNO-CCSD(T) less its local MP2 in triple zeta, with its normal cut-offs, but for a tight one on pairs and looser ones on triples. The bases are jun-cc-pV(n+d)Z for H, B to F and Al to Cl, cc-pwCVnZ for the d block, and aug-cc-pwCVnZ less its highest diffuse shell for the heavier p block, with core potentials from Cu on. The d block's outer cores and the heavier p block's d shells are correlated, and other cores are frozen. On 14 small reactions of ours, the local approximation was 0.014 eV (0.6% of their mean size) from canonical CCSD(T) on average, and at most 0.04 eV (3%), and bound every complex a little too weakly.", "charges_and_bond_orders": "Charges, Wiberg's bond orders (both in intrinsic atomic orbitals) and frontier levels are ωB97M-V's in SMD. Atoms are numbered by their lines in that point's own structure, and angles are in degrees.", "free_energies": "A free energy adds to each method's energy the zero-point and thermal terms of a rigid rotor and harmonic oscillator, with Grimme's free-rotor entropy for soft modes, at 1 mol/L. Each state is the lowest arrangement that was found for it, with no symmetry number or entropy of conformers, so values are for one bond. Changes of conformer and of hydrogen bonds, the moves of protons away from an intermediate's centre or within the reactants' and products' complexes, and a metal's uptake of water are all taken to be fast.", "barriers_and_rates": "The barrier is the largest rise in free energy along the path, from the separate reactants, their complex, or any intermediate that is reached before that rise's top. B3LYP-D4, with estimated thermal terms, judges which minima off the path are so reached. But where such a minimum seemed deep enough to raise the barrier, and its way in lay within about 30 kJ/mol of that top, ωB97M-V at 25 °C settles it for all methods. Every method's barrier is along the path that is lowest by ωB97M-V, which needn't be its own lowest. Rates are Eyring's, with no tunnelling or recrossing. The continuum is that of pure water at 25 °C at every temperature, which is a rough stand-in for a hot or concentrated bath, and its own entropy is counted in the energy. Bringing molecules together costs a gas's entropy here, so a barrier from the separate reactants probably grows too fast with temperature, by roughly 15 kJ/mol in 100 K, and these rates give no reliable activation energy."}, "known_errors": "These calculations missed their check against measurements, in every method. On 31 measured rates of molecules in water, ωB97M-V's barriers are 13 kJ/mol (17%) off on average, which is over a hundredfold in rate. It orders 49 of 53 clearly different pairs of molecules' rates rightly, but its differences are about as far off as the measured ones are large. Against 19 etch rates of Si, Ge and their compounds, each taken as one site's barrier, it's 27 kJ/mol (30%) off, and orders only 16 of 21 clear pairs rightly, so it doesn't predict selectivities. Its 22 activation energies are 30 kJ/mol (51%) too low on average. No molecule tested an oxidation, fluoride's attack on Si, or any bond of Si or Ge but Si–O, and nothing tested HfO₂, ZrO₂, a low-k film or any III–V compound but AlN. For Si–Si and Si–H bonds, ωB97M-V's barriers are 4 kJ/mol (5%) off on average against five etch rates of silicon, in baths with no oxidant. In our own tests, three new searches in place of the one, with an earlier and less thorough way of following them up, moved 102 barriers by 4 kJ/mol (6%) on average, 13 of them by over 10, and by at most 26. Converging and vibrating the structures again in a triple-zeta basis on every atom moved 21 smaller cases' barriers by 1.2 kJ/mol (1.4%) on average, and by at most 4. The forces leave out the grid's response. Adding it, on a finer grid, moved 34 structures' free energies by 0.3 kJ/mol on average (0.4% of a typical barrier), and by at most 3.", "separate_reactants": {"about": "The zero of every level is the cluster alone at 1 mol/L, and the etchant together with its waters at 1 mol/L, each in the continuum.", "cluster": {"centre": "Si2", "centre's_charge": 0.04, "centre's_neighbours": [{"atoms": "Si2–H8", "group": "H, which leaves", "length_ang": 1.491, "bond_order": 0.96, "charge": -0.1}, {"atoms": "Si2–Si1", "group": "SiH₃", "length_ang": 2.345, "bond_order": 1.0, "charge": 0.41, "angle_from_the_leaving_atom": 109}, {"atoms": "Si2–Si3", "group": "SiH₃", "length_ang": 2.345, "bond_order": 1.0, "charge": 0.41, "angle_from_the_leaving_atom": 109}, {"atoms": "Si2–Ge4", "group": "GeH₃", "length_ang": 2.394, "bond_order": 0.99, "charge": 0.25, "angle_from_the_leaving_atom": 109}], "highest_filled_eV": -9.611, "lowest_empty_eV": 1.115}, "etchant_with_its_waters": {"molecules": "HF + 3 H₂O", "highest_filled_eV": -11.694}}, "mechanism": "associative: the centre takes a new group, and the bond breaks afterwards", "lowest_path_found": [{"point": "the reactants' complex", "molecules": "GeSi₃H₁₀ + HF + 3 H₂O", "free_energy_at_25_C_kJ_per_mol": {"ωB97M-V": 31.5, "PBE0-D3(BJ)": 29.8, "r²SCAN-D4": 31.3, "LC-ωPBE-D3(BJ)": 29.6, "ωB97M-V in C-PCM": 43.2}, "energy_without_thermal_terms_by_ωB97M-V_kJ_per_mol": -21.4, "centre": "Si2", "centre's_charge": 0.04, "centre's_neighbours": [{"atoms": "Si2–H5", "group": "H, which leaves", "length_ang": 1.488, "bond_order": 0.96, "charge": -0.1}, {"atoms": "Si2–Si1", "group": "SiH₃", "length_ang": 2.344, "bond_order": 1.0, "charge": 0.41, "angle_from_the_leaving_atom": 109}, {"atoms": "Si2–Si3", "group": "SiH₃", "length_ang": 2.345, "bond_order": 1.0, "charge": 0.42, "angle_from_the_leaving_atom": 109}, {"atoms": "Si2–Ge4", "group": "GeH₃", "length_ang": 2.395, "bond_order": 0.99, "charge": 0.24, "angle_from_the_leaving_atom": 109}]}, {"point": "saddle 1", "what": "Between the two ends of its descents, Si2–F6 forms, H19 moves from O9 to O7 and H25 moves from F6 to O9.", "unstable_mode_per_cm": "475i", "that_mode_mostly_changes": ["O9–H19", "O7–H19"], "free_energy_at_25_C_kJ_per_mol": {"ωB97M-V": 77.4, "PBE0-D3(BJ)": 77.5, "r²SCAN-D4": 72.9, "LC-ωPBE-D3(BJ)": 82.9, "ωB97M-V in C-PCM": 89.2}, "energy_without_thermal_terms_by_ωB97M-V_kJ_per_mol": 31.3, "note": "By ωB97M-V, with the thermal terms, it lies under a neighbouring minimum, and so is no barrier from that side.", "centre": "Si2", "centre's_charge": 0.38, "centre's_neighbours": [{"atoms": "Si2–H5", "group": "H, which leaves", "length_ang": 1.488, "bond_order": 0.91, "charge": -0.14}, {"atoms": "Si2–Si1", "group": "SiH₃", "length_ang": 2.337, "bond_order": 0.98, "charge": 0.38, "angle_from_the_leaving_atom": 121}, {"atoms": "Si2–Si3", "group": "SiH₃", "length_ang": 2.34, "bond_order": 0.98, "charge": 0.35, "angle_from_the_leaving_atom": 122}, {"atoms": "Si2–Ge4", "group": "GeH₃", "length_ang": 2.557, "bond_order": 0.74, "charge": -0.0, "angle_from_the_leaving_atom": 88}, {"atoms": "Si2–F6", "group": "F", "length_ang": 1.903, "bond_order": 0.27, "charge": -0.66, "hydrogen_bonds_accepted": 1, "angle_from_the_leaving_atom": 87}], "other_changing_bonds": [{"atoms": "F6–H25", "length_ang": 1.527, "bond_order": 0.15}, {"atoms": "O7–H19", "length_ang": 1.191, "bond_order": 0.43}, {"atoms": "O9–H19", "length_ang": 1.226, "bond_order": 0.4}]}, {"point": "intermediate 1", "what": "an adduct", "molecules": "GeSi₃H₁₀F⁻ + H₃O⁺ + 2 H₂O", "free_energy_at_25_C_kJ_per_mol": {"ωB97M-V": 81.1, "PBE0-D3(BJ)": 82.3, "r²SCAN-D4": 78.3, "LC-ωPBE-D3(BJ)": 88.9, "ωB97M-V in C-PCM": 94.9}, "energy_without_thermal_terms_by_ωB97M-V_kJ_per_mol": 28.3, "centre": "Si2", "centre's_charge": 0.42, "centre's_neighbours": [{"atoms": "Si2–H5", "group": "H, which leaves", "length_ang": 1.488, "bond_order": 0.9, "charge": -0.15}, {"atoms": "Si2–Si1", "group": "SiH₃", "length_ang": 2.337, "bond_order": 0.98, "charge": 0.37, "angle_from_the_leaving_atom": 121}, {"atoms": "Si2–Si3", "group": "SiH₃", "length_ang": 2.34, "bond_order": 0.97, "charge": 0.35, "angle_from_the_leaving_atom": 122}, {"atoms": "Si2–Ge4", "group": "GeH₃", "length_ang": 2.586, "bond_order": 0.7, "charge": -0.03, "angle_from_the_leaving_atom": 86}, {"atoms": "Si2–F6", "group": "F", "length_ang": 1.852, "bond_order": 0.3, "charge": -0.66, "hydrogen_bonds_accepted": 1, "angle_from_the_leaving_atom": 88}]}, {"point": "saddle 2", "what": "Between the two ends of its descents, Si2–H5 breaks and H19 moves from O9 to H5.", "unstable_mode_per_cm": "631i", "that_mode_mostly_changes": ["H5–H19", "O9–H19"], "free_energy_at_25_C_kJ_per_mol": {"ωB97M-V": 90.0, "PBE0-D3(BJ)": 84.1, "r²SCAN-D4": 78.4, "LC-ωPBE-D3(BJ)": 92.4, "ωB97M-V in C-PCM": 103.1}, "energy_without_thermal_terms_by_ωB97M-V_kJ_per_mol": 47.0, "centre": "Si2", "centre's_charge": 0.48, "centre's_neighbours": [{"atoms": "Si2–H5", "group": "H, which leaves", "length_ang": 1.847, "bond_order": 0.35, "charge": -0.31}, {"atoms": "Si2–Si1", "group": "SiH₃", "length_ang": 2.335, "bond_order": 0.97, "charge": 0.38, "angle_from_the_leaving_atom": 77}, {"atoms": "Si2–Si3", "group": "SiH₃", "length_ang": 2.337, "bond_order": 0.97, "charge": 0.38, "angle_from_the_leaving_atom": 79}, {"atoms": "Si2–Ge4", "group": "GeH₃", "length_ang": 2.392, "bond_order": 0.95, "charge": 0.21, "angle_from_the_leaving_atom": 84}, {"atoms": "Si2–F6", "group": "F", "length_ang": 1.728, "bond_order": 0.43, "charge": -0.66, "hydrogen_bonds_accepted": 0, "angle_from_the_leaving_atom": 177}], "other_changing_bonds": [{"atoms": "H5–H19", "length_ang": 1.097, "bond_order": 0.32}, {"atoms": "O9–H19", "length_ang": 1.14, "bond_order": 0.5}]}, {"point": "the products' complex", "molecules": "GeSi₃H₉F + H₂ + 3 H₂O", "free_energy_at_25_C_kJ_per_mol": {"ωB97M-V": -24.2, "PBE0-D3(BJ)": -3.3, "r²SCAN-D4": -13.8, "LC-ωPBE-D3(BJ)": -15.5, "ωB97M-V in C-PCM": -22.8}, "energy_without_thermal_terms_by_ωB97M-V_kJ_per_mol": -53.4, "centre": "Si2", "centre's_charge": 0.58, "centre's_neighbours": [{"atoms": "Si2–H5", "group": "H₂, which leaves", "length_ang": 3.518, "bond_order": 0, "charge": -0.0}, {"atoms": "Si2–Si1", "group": "SiH₃", "length_ang": 2.351, "bond_order": 0.97, "charge": 0.39}, {"atoms": "Si2–Si3", "group": "SiH₃", "length_ang": 2.349, "bond_order": 0.97, "charge": 0.39}, {"atoms": "Si2–Ge4", "group": "GeH₃", "length_ang": 2.399, "bond_order": 0.96, "charge": 0.22}, {"atoms": "Si2–F6", "group": "F", "length_ang": 1.674, "bond_order": 0.55, "charge": -0.62, "hydrogen_bonds_accepted": 0}]}], "barrier": {"at_25_C_kJ_per_mol": {"ωB97M-V": 90.0, "PBE0-D3(BJ)": 84.1, "r²SCAN-D4": 78.4, "LC-ωPBE-D3(BJ)": 92.4, "ωB97M-V in C-PCM": 103.1}, "range_over_the_methods_kJ_per_mol": 24.7, "that_range_as_percent_of_ωB97M-V's_barrier": 27, "by_ωB97M-V_it_runs": "from the separate reactants to saddle 2", "its_parts_by_ωB97M-V_kJ_per_mol": {"energy_in_a_vacuum": 83.0, "the_continuum": -35.9, "zero_point_energy": -5.9, "thermal_enthalpy": 2.4, "minus_T_times_entropy": 46.5}, "the_same_rise_by_the_structures'_B3LYP-D4_kJ_per_mol": 104.1}, "rates": [{"celsius": 25, "barrier_by_ωB97M-V_kJ_per_mol": 90.0, "log10_of_the_rate_per_second_with_1_mol_per_L_of_etchant": {"ωB97M-V": -3.0, "PBE0-D3(BJ)": -1.9, "r²SCAN-D4": -0.9, "LC-ωPBE-D3(BJ)": -3.4, "ωB97M-V in C-PCM": -5.3}, "log10_of_the_dilute_rate_constant_from_the_separate_reactants_by_ωB97M-V_L_per_mol_s": -3.0}, {"celsius": 80, "barrier_by_ωB97M-V_kJ_per_mol": 99.0, "log10_of_the_rate_per_second_with_1_mol_per_L_of_etchant": {"ωB97M-V": -1.8, "PBE0-D3(BJ)": -0.9, "r²SCAN-D4": -0.1, "LC-ωPBE-D3(BJ)": -2.1, "ωB97M-V in C-PCM": -3.7}}], "net_reaction": {"about": "That bond's reaction with the neutral reagent, between separate molecules in the continuum with no explicit water, each at 1 mol/L but for water, which is pure. Against eight measured equilibria, ωB97M-V's net reactions are 28 kJ/mol (109%) too favourable for the four in which HF replaces a borate's OH, and 6 (47%) off on average for the rest. Against the NBS tables (Wagman et al., J. Phys. Chem. Ref. Data 11, Suppl. 2, 1982), ωB97M-V in SMD hydrates a lone HF 14 kJ/mol (43%) too weakly, and a water 4 kJ/mol (16%) too strongly, which by itself makes the side with HF too high.", "smiles": "F + [SiH3][SiH]([SiH3])[GeH3] >> F[Si]([SiH3])([SiH3])[GeH3] + [H][H]", "free_energy_at_25_C_kJ_per_mol": {"ωB97M-V": -67.3, "PBE0-D3(BJ)": -57.5, "r²SCAN-D4": -72.3, "LC-ωPBE-D3(BJ)": -61.5, "CCSD(T)": -64.0, "ωB97M-V in C-PCM": -71.0}, "energy_without_thermal_terms_by_ωB97M-V_kJ_per_mol": -62.5}, "other_saddles_or_held_points": {"about": "These are the structures' own B3LYP-D4 energies, with no thermal terms, above the reactants' complex. None is on the paths above.", "list": [{"between": ["the reactants' complex", "the products' complex"], "is_a_saddle": true, "energy_kJ_per_mol": 90.5, "changing_bonds_ang": ["Si–H 1.79", "Si–F 1.77", "H–H 1.15", "O–H 1.12", "O–H 1.04", "O–H 1.50"]}]}, "starts_in_the_search": 10222, "series": ["Si–H, with SiH₃ or GeH₃ on the centre, in which what changes is the number of GeH₃ groups on the centre", "Si(GeH₃)(SiH₃)₂–H with each etchant"], "structures_ang": {"the separate cluster": ["Si 1.627 1.515 -0.111", "Si -0.474 0.474 -0.096", "Si -0.843 -0.536 1.988", "Ge -0.568 -1.183 -1.822", "H 1.716 2.557 0.947", "H 2.687 0.503 0.139", "H 1.893 2.158 -1.426", "H -1.531 1.496 -0.341", "H -0.797 0.468 3.085", "H -2.167 -1.211 2.024", "H 0.210 -1.555 2.241", "H 0.528 -2.243 -1.591", "H -0.344 -0.548 -3.210", "H -1.937 -1.895 -1.826"], "the reactants' complex": ["Si -0.361 2.543 0.685", "Si 1.013 0.666 0.387", "Si 3.267 1.313 0.385", "Ge 0.630 -0.892 2.165", "H 0.687 0.019 -0.912", "F -0.598 -1.662 -3.127", "O -0.879 -2.968 -0.668", "O -2.038 0.138 -2.398", "O -2.625 -0.933 -0.022", "H -0.010 3.223 1.960", "H -1.792 2.141 0.747", "H -0.195 3.516 -0.428", "H 3.554 2.263 -0.723", "H 3.594 1.983 1.672", "H 4.159 0.133 0.233", "H 1.126 -2.300 1.772", "H -0.871 -0.988 2.511", "H 1.387 -0.448 3.434", "H -1.187 -0.875 -2.847", "H -0.639 -2.605 -1.545", "H -0.054 -2.956 -0.157", "H -1.552 0.974 -2.322", "H -2.279 -0.130 -1.465", "H -1.993 -1.688 -0.118", "H -2.346 -0.469 0.782"], "saddle 1": ["Si 0.860 -2.866 1.670", "Si 0.377 -0.924 0.465", "Si -1.868 -0.277 0.316", "Ge 0.611 0.507 2.571", "H 1.468 -0.111 -0.137", "F 0.303 -1.856 -1.193", "O -0.510 1.893 -2.577", "O 0.815 2.883 -0.552", "O 0.033 -0.369 -3.231", "H 0.762 -4.141 0.902", "H -0.077 -2.972 2.824", "H 2.238 -2.802 2.233", "H -2.601 -0.819 1.495", "H -2.590 -0.738 -0.904", "H -2.005 1.206 0.367", "H -0.435 0.408 3.732", "H 1.975 0.408 3.334", "H 0.554 2.041 2.222", "H -0.257 0.765 -2.867", "H -0.008 2.218 -1.759", "H 0.605 2.555 0.341", "H 1.767 2.721 -0.653", "H -1.458 1.980 -2.384", "H -0.691 -0.723 -3.775", "H 0.131 -0.987 -2.437"], "intermediate 1": ["Si 0.869 -2.859 1.709", "Si 0.370 -0.977 0.418", "Si -1.879 -0.344 0.293", "Ge 0.577 0.511 2.523", "H 1.457 -0.135 -0.150", "F 0.323 -1.904 -1.185", "O -0.524 1.980 -2.512", "O 0.903 2.828 -0.584", "O 0.016 -0.328 -3.248", "H 0.824 -4.164 0.986", "H -0.098 -2.950 2.840", "H 2.229 -2.744 2.308", "H -2.587 -0.830 1.511", "H -2.628 -0.864 -0.888", "H -2.024 1.140 0.273", "H -0.436 0.435 3.717", "H 1.958 0.471 3.266", "H 0.485 2.040 2.147", "H -0.308 0.968 -2.798", "H 0.046 2.275 -1.700", "H 0.644 2.527 0.307", "H 1.822 2.532 -0.686", "H -1.462 2.040 -2.258", "H -0.702 -0.682 -3.797", "H 0.124 -0.967 -2.492"], "saddle 2": ["Si 0.655 -0.990 -2.971", "Si -0.423 -1.502 -0.964", "Si 0.834 -2.598 0.673", "Ge -2.084 0.056 -0.231", "H 0.759 -0.169 -0.475", "F -1.472 -2.779 -1.466", "O 0.357 0.759 3.262", "O -0.311 3.504 0.155", "O 1.244 1.523 0.906", "H 0.208 -1.796 -4.147", "H 2.124 -1.197 -2.835", "H 0.438 0.442 -3.320", "H 0.461 -4.028 0.885", "H 2.280 -2.569 0.318", "H 0.689 -1.916 1.989", "H -2.009 1.368 -1.052", "H -1.901 0.453 1.252", "H -3.532 -0.475 -0.380", "H 0.998 0.661 0.202", "H -0.607 0.679 3.173", "H 0.661 -0.152 3.410", "H 0.106 4.098 -0.490", "H 0.666 2.298 0.612", "H -1.052 3.095 -0.323", "H 0.911 1.238 1.818"], "the products' complex": ["Si 1.302 2.747 1.145", "Si 1.257 0.397 1.111", "Si 2.415 -0.601 -0.672", "Ge -0.923 -0.520 1.511", "H 1.139 -3.113 1.319", "F 2.118 -0.052 2.475", "O -3.853 -0.675 -1.055", "O -0.055 1.206 -1.125", "O -1.428 -0.785 -2.367", "H 2.131 3.225 2.287", "H -0.065 3.305 1.308", "H 1.889 3.294 -0.107", "H 1.537 -1.542 -1.415", "H 3.585 -1.370 -0.163", "H 2.923 0.423 -1.622", "H -2.036 0.515 1.238", "H -1.033 -0.956 2.990", "H -1.195 -1.757 0.632", "H -1.016 -1.623 -2.109", "H -3.645 -0.254 -0.204", "H 0.455 1.662 -1.810", "H -0.544 0.487 -1.602", "H -4.480 -0.069 -1.481", "H 1.830 -3.159 1.636", "H -2.308 -0.785 -1.919"]}, "run_times": ["search by a learned potential (OrbMol-v2) plus a model of solvation (25 atoms): 936 s on 32 vCPUs (AMD EPYC).", "convergence of saddles, with the descents to their ends, by B3LYP-D4 in C-PCM water, in PySCF, 3 runs (25 atoms): 797 to 1,105 s each on 8 vCPUs (AMD EPYC).", "relaxation of the lowest candidates by B3LYP-D4 in C-PCM water, in PySCF, 4 runs (25 atoms): 82 to 607 s each on 8 vCPUs (AMD EPYC, Intel Xeon).", "vibrations by B3LYP-D4 in C-PCM water, in PySCF, 7 runs (14 to 25 atoms): 124 to 934 s each on 16 vCPUs (AMD EPYC, Intel Xeon).", "search by a learned potential (OrbMol-v2) plus a model of solvation, 3 runs (11 to 14 atoms): 27 to 238 s each on 16 vCPUs (AMD EPYC).", "relaxation of the lowest candidates by B3LYP-D4 in C-PCM water, in PySCF, 5 runs (2 to 14 atoms): 12 to 144 s each on 4 vCPUs (AMD EPYC, Intel Xeon).", "vibrations by B3LYP-D4 in C-PCM water, in PySCF, 3 runs (2 to 11 atoms): 4 to 113 s each on 4 vCPUs (AMD EPYC).", "search by a learned potential (OrbMol-v2) plus a model of solvation, 2 runs (2 atoms): 11 to 13 s each on 4 vCPUs (AMD EPYC).", "def2-TZVPD single points in PySCF, in four functionals in SMD water, and in ωB97M-V also in C-PCM and a vacuum, 10 runs (2 to 25 atoms): 5 to 619 s each on 4 vCPUs (AMD EPYC, Intel Xeon)."]}